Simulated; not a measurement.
{"formula": "Fe13Co3", "space_group": "P4/mmm", "property": "magnetocrystalline anisotropy and orbital moments", "method": {"name": "r²SCAN with spin–orbit coupling, in the projected form, by second variation, summed by tetrahedra, without the spins' canting", "program": "dft", "known_error": "On 20 ferromagnetic metals in our tests, given their measured structures and orders, it had the measured easy direction for 16 and the anisotropy constant within a factor of two for 10, but another order can reverse its sign. r²SCAN has no unique form for spins that can tilt. On 60 random magnets with small cells, in the DFT code but with smearing, older PAW data and coarser k-meshes, the spin–orbit part in its multicollinear form, which we trust less, differed from the projected form's by a median of 21%, and had the other sign for 6."}, "notes": ["The anisotropy is for 0 K, and includes the dipolar energy. We haven't tested the orbital moments against measurements.", "An element's sites are numbered as they come in the structure.", "The remaining notes are on the crystal's structure and ground state.", "r²SCAN puts the magnetic metals Cr, Fe and Co too low in energy beside many of their compounds, so one that has been made can seem unstable, most of all where that element is among its competing phases.", "r²SCAN can give a metal moments that are too large, or that the real one lacks, and can choose the wrong order."], "caution": "Some of these results are doubtful; see the notes after them.", "values": {"anisotropy_constant_MJ_per_m3": -0.026, "anisotropy_energy_meV_per_magnetic_atom": -0.0019, "easy_plane_at_right_angles_to": "c", "direction_is_clear_of_the_k_point_error": false, "spin_magnetisation_T": 2.5, "orbital_moments_μB": {"spins along c": {"Fe1": 0.05, "Fe2": 0.049, "Fe3": 0.05, "Fe4": 0.049, "Co1": 0.073, "Co2": 0.071, "Co3": 0.069}, "spins along a": {"Fe1": 0.051, "Fe2": 0.049, "Fe3": 0.048, "Fe4": 0.049, "Co1": 0.074, "Co2": 0.068, "Co3": 0.068}}}, "structure": {"cell": {"a": 5.689, "c": 5.687}, "sites": [["Fe", "1a", 0, 0, 0], ["Fe", "2e", 0, 0.5, 0.5], ["Fe", "2f", 0, 0.5, 0], ["Fe", "8r", 0.2514, 0.2514, 0.2519], ["Co", "1b", 0, 0, 0.5], ["Co", "1c", 0.5, 0.5, 0], ["Co", "1d", 0.5, 0.5, 0.5]], "relaxed_in": "r²SCAN", "starting_structure": "a calculated one from the Materials Project"}, "ground_state": {"method": "r²SCAN", "program": "dft", "energy_above_hull_meV_per_atom": 7, "magnetic_order": "ferromagnetic"}, "notes_on_the_results": {"notes": ["Spin–orbit coupling is added to the collinear state by second variation. In r²SCAN the spin moments within atomic spheres are Fe1 2.74, Fe2 2.64, Fe3 2.73, Fe4 2.83, Co1 1.92, Co2 1.90, Co3 1.90 μB. The magnetic atoms are taken to be those of Fe1, Fe2, Fe3, Fe4, Co1, Co2 and Co3.", "The spins come out lying in the plane at right angles to c. Along c they cost 0.0019 meV per magnetic atom more, so K = −0.0258 MJ/m³, to within about 0.0381 from the k-points and how they are summed. K is too near its error, so which direction is easier isn't settled.", "In meV per magnetic atom, the energy along a less that along c is made of +0.0033 from spin–orbit coupling in second variation with smearing, −0.0055 from removing the smearing and +0.0003 from the dipolar fields between the atoms (without a sample's shape). Half the change in each element's spin–orbit energy is Fe −0.0003, Co +0.0037. That splits what two elements cause together equally between them, and would add up to the first part if second order were exact. The shares leave out what removing the smearing adds, so they are at best a rough guide to which element causes the anisotropy.", "Orbital moments are means over a site's atoms, projected on orthogonalised (Löwdin) atomic orbitals, in second variation, and positive where parallel to the atom's spin.", "The anisotropy field 2|K|/M would be 0.0260 T, but no field, magnetic hardness or energy product is given as a value, since K's sign isn't settled.", "The dipolar part is summed over the spin density of the run without spin–orbit coupling. It leaves out each atom's field on itself, taking an atom to be all the points that lie nearest to it.", "In its projected form, r²SCAN sees the spin density only along the direction that is being tested, so a tilt of the spins away from that direction has no exchange field. Symmetry lets the spins cant when they lie along some of these directions. The projected form leaves out the energy of that canting, which can exceed the whole anisotropy, and reverse its sign.", "The finest k-mesh has 2,000 points. The directions' energies are summed on it by tetrahedra, which have no smearing but converge more slowly with the k-mesh. The density, the spin and orbital moments and the elements' shares have a Gaussian smearing of 0.1 eV. The PAW data and the cutoff, of 561 eV, are the defaults of the DFT code."]}, "run_times": {"this_property": ["r²SCAN single point (16 atoms, 250 k-points, spin-polarised): 27 s on 8 vCPUs (Intel Xeon).", "NumPy and SciPy, dipolar sum over the spin density: 7 s on 8 vCPUs (Intel Xeon).", "r²SCAN single point with force-theorem magnetic anisotropy, continued from the converged state (16 atoms, 250 k-points, 2,000-point k-mesh for the non-self-consistent bands, spin-polarised): 5.9 min on 8 vCPUs (Intel Xeon).", "Together these used 52 vCPU-minutes."]}}